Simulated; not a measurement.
{"step": "MoCp(CO)* → Mo(Cp)* + CO*", "abbreviations": {"Cp": "cyclopentadienyl, C5H5"}, "face": "Mo(111)", "about": "Part of a network of reactions for the thermal atomic layer deposition of Mo on itself. The slab was cut from the crystal at rev-vdW-DF2's lattice (a = 3.149 Å), and is 9.7 Å thick, with its lowest 50% of atoms held. In rev-vdW-DF2 its surface energy is 8% above that of the lowest face that was tried, (110). In rev-vdW-DF2's tests of this slab with Cl, CO and an adatom, a finer k-mesh than the energies' moved an energy of adsorption by up to 0.03 eV (1.5%), a wider cell (where the site was the same) by 0.010 eV (0.6%), and more held layers by 0.06 eV (3.7%), where the percentages are of those energies' mean size.", "method": "Plane-wave PAW DFT in our DFT code. rev-vdW-DF2 made the structures and vibrations, from starts that learned potentials proposed, and r²SCAN+rVV10, optB88-vdW and RPBE are single points on those structures. optB88-vdW is close kin to rev-vdW-DF2, so their agreement shows little, and RPBE has no dispersion, so it binds large fragments too weakly. A star marks what is adsorbed. Each fragment is alone in its cell on a clean face, where a film that grows is crowded and rough. Energies are electronic, with no zero-point energy unless they say so. The slab is Mo84, with its lowest 42 atoms held, in a cell of 1.20 nm² by 27.5 Å, with a dipole correction. Its k-mesh is 2×2 shifted for structures and 3×3 shifted for energies, which are extrapolated from a Gaussian smearing of 0.2 eV. Each energy had a search for lower electronic states. rev-vdW-DF2's also tested for a magnet, and the other methods have spin only where it found one. Wavenumbers are with the slab held still, so by the reduced mass the stretch of a bond to one of its atoms is too low, by up to about half where that atom is much the lighter. Reactants and products are each at their lowest found, and apart, from runs that aren't among those timed here. Atoms count as bonded within 1.22 times the sum of their covalent radii plus 0.1 Å, and hollows of different stacking aren't told apart.", "search": "The learned potential PET-MAD began 18 scans and 40 guesses with the bonds half made, and refined the lowest, which it also tried at 24 other places. Another learned potential climbed from 32 copies of the lowest tops. DFT tried 4 of the lowest paths, and a lower one may exist. Moves between sites and conformers are taken to be faster than the step. One calculator jumped between all these structures, which is the likely cause of any warning on its trajectory's energy.", "known_errors": ["Against 15 barriers of small molecules on Ru, Rh, Ir and NiAl, derived from measurements (three are those of functionals that match molecular beams, one of them RPBE), the mean absolute error was 0.41 eV (46% of the mean size) in rev-vdW-DF2, 0.50 (55%) in r²SCAN+rVV10, 0.35 (39%) in optB88-vdW and 0.16 (18%) in RPBE. On average rev-vdW-DF2 put the 7 from the gas 0.56 eV (77%) too low, the 5 splittings on the surface 0.29 eV (31%) too low and the 3 recombinations 0.28 eV (22%) too high. In rev-vdW-DF2, 29 differences between them of over 0.2 eV (0.87 on average) were 58% off, and 86% had the right sign. So rev-vdW-DF2 missed our pass mark (0.2 eV and 25%, with differences under 50% off and 85% right in sign). RPBE met it. Trends between faces are barely tested. No measured case had a halogen, a precursor or a large ligand, or was on Mo or a silicide.", "In all 26 whole reactions that were checked against tabulated enthalpies (of metal halides, carbonyls and RuO₄), all four methods put the way from the gaseous precursor to the film too far uphill, by a mean 1.6 to 1.9 eV a molecule (47% to 57% of the mean size). Their spread doesn't show this error, and how it's shared among the steps is unknown.", "A random 162 steps were searched again on PET-MAD alone, about three times as hard and from another seed. In rev-vdW-DF2 its top was over 0.1 eV lower (about 14% of a typical barrier) in 24, and that much higher in 11. Only 10 of the lower ones were converged saddles that lead to the products, and those were at most 0.5 eV lower.", "As a test of the program alone, VASP made r²SCAN+rVV10 single points on the same structures for 1099 steps of smaller fragments without spin. Its barriers differed from our DFT code's by a mean 0.004 eV (0.6% of their mean size), and by at most 0.03."], "outcome": "The top is a saddle that was converged on DFT's forces, with a negative curvature along its mode. DFT relaxations from its two sides gave the structures before and after it. Those could stop at 0.05 eV/Å, so either may be a shelf and no true minimum.", "top_above_the_reactants_eV": {"rev-vdW-DF2": 0.12, "r²SCAN+rVV10": 0.21, "optB88-vdW": 0.1, "RPBE": -0.17, "range": "0.38 eV, 253% of their mean size (0.11 eV without RPBE)"}, "reaction_energy_eV": {"rev-vdW-DF2": -0.56, "r²SCAN+rVV10": -0.53, "optB88-vdW": -0.52, "RPBE": -0.84, "range": "0.32 eV, 52% of their mean size (0.04 eV without RPBE)", "signs": "agree"}, "rates": {"about": "By transition-state theory, at kT/h over the highest in free energy of the top and the two sides, with no tunnelling, diffusion or count of equivalent paths. Where two fragments meet, a constant is per site, and is to be multiplied by both coverages. The adsorbate's atoms vibrate harmonically on a rigid slab, with imaginary modes and those under 50 cm⁻¹ raised to that, which understates the entropy of what is loosely bound.", "°C": [200, 300, 400], "forward": {"rev-vdW-DF2_zero_point_change_to_the_top_eV": 0.02, "rev-vdW-DF2_prefactor_over_the_top_at_300_°C_per_s": "1.2e+13", "log10_rate_constant_per_s": {"rev-vdW-DF2": [11.6, 11.9, 12.1], "r²SCAN+rVV10": [10.7, 11.1, 11.4], "optB88-vdW": [11.8, 12.1, 12.2], "RPBE": [13.0, 13.1, 13.1], "range": [2.3, 2.0, 1.7], "range_without_RPBE": [1.1, 1.0, 0.8]}}, "backward": {"rev-vdW-DF2_zero_point_change_to_the_top_eV": 0.0, "rev-vdW-DF2_prefactor_over_the_top_at_300_°C_per_s": "4.9e+12", "log10_rate_constant_per_s": {"rev-vdW-DF2": [5.5, 6.8, 7.7], "r²SCAN+rVV10": [4.9, 6.3, 7.3], "optB88-vdW": [6.1, 7.2, 8.1], "RPBE": [3.8, 5.4, 6.6], "range": [2.3, 1.8, 1.5], "range_without_RPBE": [1.2, 0.9, 0.8]}}}, "in_rev-vdW-DF2": {"apart": {"MoCp(CO)*": "Mo to 7 Mo; C to 1 Mo (×6); O to 2 Mo", "Mo(Cp)*": "Mo to 7 Mo", "CO*": "C to 4 Mo; O to 1 Mo"}, "along_the_path": {"before": {"eV_against_the_top_on_the_structures_mesh": -0.03, "parting_Mo1–C12_Å": 2.04, "bonded": "Mo to 7 Mo; C to 1 Mo; C to 2 Mo"}, "top": {"eV_against_the_top_on_the_structures_mesh": 0.0, "parting_Mo1–C12_Å": 2.28, "bonded": "Mo to 7 Mo; C to 1 Mo; C to 2 Mo"}, "after": {"eV_against_the_top_on_the_structures_mesh": -0.7, "parting_Mo1–C12_Å": 3.74, "bonded": "Mo to 7 Mo; C to 4 Mo; O to 1 Mo"}}, "at_the_top": {"bonds_to_the_slab_Å": {"Mo1–Mo(s)": [2.7, 2.77, 2.8, 2.81, 3.12, 3.14, 3.16], "C4–Mo(s)": [2.65], "C12–Mo(s)": [2.13, 2.42]}, "own_bonds_Å": {"Mo1–C2": 2.34, "Mo1–C4": 2.32, "C2–C4": 1.44, "Mo1–C6": 2.37, "C4–C6": 1.44, "Mo1–C8": 2.36, "C6–C8": 1.42, "Mo1–C10": 2.35, "C2–C10": 1.42, "C8–C10": 1.43, "Mo1–C12": 2.28, "C12–O13": 1.21}, "bader_charge_e": -0.65, "bader_charges_e": {"Mo1": 0.54, "C2": -0.13, "C4": -0.24, "C6": -0.12, "C8": -0.11, "C10": -0.12, "C12": 0.33, "O13": -1.12}, "work_function_eV": {"clean": 4.27, "with_it": 4.06}, "d_band_centre_of_the_bonded_atoms_when_clean_eV": -0.17, "largest_move_of_a_slab_atom_Å": 0.14, "wavenumbers_cm-1": "137i 51 61 78 87 135 146 174 216 310 324 331 333 400 572 577 776 785 795 811 826 880 882 970 981 1035 1046 1092 1228 1318 1349 1388 1407 1570 2923 3136 3143 3150 3158", "structure_Å": "Mo1 0.00 0.00 1.12; C2 0.53 -1.48 2.85; H3 1.28 -2.27 2.75; C4 -0.87 -1.61 2.54; H5 -1.38 -2.57 2.35; C6 -1.51 -0.37 2.91; H7 -2.57 -0.17 2.84; C8 -0.51 0.51 3.37; H9 -0.66 1.54 3.68; C10 0.75 -0.17 3.35; H11 1.70 0.25 3.66; C12 1.09 1.98 1.36; O13 1.34 2.65 2.34; Mo(s) -0.04 -0.01 -1.58; Mo(s) 0.81 -2.43 -0.70; Mo(s) 1.65 1.92 -0.69; Mo(s) -2.55 0.48 -0.68; Mo(s) -1.71 -1.93 0.05; Mo(s) 2.51 -0.52 0.07; Mo(s) -0.92 2.44 0.08"}}, "notes": ["In RPBE the top lies below the reactants or the products, so the barrier is only the rise to the higher of those."], "notes_on_the_results": {"doubts": ["MoCp(CO)* has a ring that lies on the slab, and holds its Mo by only one carbon, so it's well on the way to splitting."]}, "run_times": ["a search for a fragment's poses with the learned potential PET-MAD (97 atoms): 674 s on 16 vCPUs (Intel Xeon).", "a search for a step's saddles with the learned potential PET-MAD (97 atoms): 4,017 s on 16 vCPUs (Intel Xeon).", "rev-vdW-DF2 search for a saddle and its ends in our DFT code, with the learned potential PET-MAD choosing the steps, 2 runs (97 atoms): 1,379 to 1,910 s each on 16 vCPUs (AMD EPYC, Intel Xeon).", "rev-vdW-DF2 relaxation of a slab in our DFT code (84 atoms): 71 s on 16 vCPUs (Intel Xeon).", "rev-vdW-DF2 single point on a slab in our DFT code, with a search for lower electronic states, 3 runs (84 to 97 atoms): 73 to 801 s each on 16 vCPUs (AMD EPYC, Intel Xeon).", "r²SCAN+rVV10 single point on a slab in our DFT code, with a search for lower electronic states, 2 runs (84 to 97 atoms): 220 to 573 s each on 16 vCPUs (AMD EPYC, Intel Xeon).", "optB88-vdW single point on a slab in our DFT code, with a search for lower electronic states, 2 runs (84 to 97 atoms): 70 to 201 s each on 16 vCPUs (AMD EPYC, Intel Xeon).", "RPBE single point on a slab in our DFT code, with a search for lower electronic states, 2 runs (84 to 97 atoms): 80 to 174 s each on 16 vCPUs (AMD EPYC, Intel Xeon).", "searches for saddles and their ends with a learned potential, and not DFT (97 atoms): 47 s on one shared H100.", "rev-vdW-DF2 force constants of an adsorbate by finite differences in our DFT code, 3 runs (97 atoms): 612 to 1,265 s each on 16 vCPUs (AMD EPYC, Intel Xeon)."]}